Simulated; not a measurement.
{"formula": "LiNb13O33", "space_group": "C2/m", "property": "dielectric response", "method": {"name": "r²SCAN perturbation theory, at 0 K", "program": "dft"}, "notes": ["The indices and the reflectance, at normal incidence, hold well below the gap and above the vibrations, and the polarisability is by Clausius and Mossotti's relation. A single permittivity is a mean over directions, and the single index and the reflectance follow from the mean electronic permittivity. The principal indices are listed lowest first, and the birefringence is their spread.", "Tensors have x along a and y in the plane of a and b, and a Born tensor is that of the atom at its site's listed position, with a row for each direction of the field. An element's sites are numbered in the structure's order.", "The listed frequencies are harmonic, at Γ and transverse, with each degenerate set given once, and a negative one is imaginary. Stability away from Γ wasn't calculated.", "The remaining notes are on the crystal's structure and ground state.", "The gap in r²SCAN is typically 20 to 30% too narrow, by our tests."], "caution": "Some of these results are doubtful; see the notes after them.", "values": {"static_permittivity": null, "electronic_permittivity": 4.88, "ionic_permittivity": null, "refractive_index": 2.21, "principal_refractive_indices": [2.132, 2.232, 2.264], "birefringence": 0.132, "reflectance_below_the_gap": 0.142, "electronic_polarisability_Å3_per_formula_unit": 89.1, "static_permittivity_tensor": null, "electronic_permittivity_tensor": [[4.56, 0, -0.06], [0, 5.13, 0], [-0.06, 0, 4.97]], "born_charges_e": [{"site": "Li", "mean": 1.34, "tensor": [[1.72, 0, 0.37], [0, 1.26, 0], [0.35, 0, 1.03]]}, {"site": "Nb1", "mean": 9.49, "tensor": [[8.94, 0, 0.18], [0, 11.09, 0], [-0.25, 0, 8.44]]}, {"site": "Nb2", "mean": 5.74, "tensor": [[5.09, 0, -0.31], [0, 5.81, 0], [-0.93, 0, 6.32]]}, {"site": "Nb3", "mean": 7.04, "tensor": [[6.66, 0, -0.42], [0, 7.01, 0], [0.51, 0, 7.45]]}, {"site": "Nb4", "mean": 7.44, "tensor": [[6.9, 0, -0.1], [0, 7.12, 0], [0.55, 0, 8.3]]}, {"site": "Nb5", "mean": 6.43, "tensor": [[5.6, 0, 0.11], [0, 6.96, 0], [-1.83, 0, 6.72]]}, {"site": "Nb6", "mean": 6.81, "tensor": [[5.67, 0, -0.72], [0, 7.12, 0], [0.79, 0, 7.65]]}, {"site": "Nb7", "mean": 8.71, "tensor": [[8.43, 0, 0.31], [0, 10.01, 0], [0.08, 0, 7.68]]}, {"site": "O1", "mean": -3.82, "tensor": [[-1.44, 0, 0.01], [0, -8.72, 0], [0.06, 0, -1.29]]}, {"site": "O2", "mean": -3.58, "tensor": [[-1.41, 0, 0.02], [0, -7.95, 0], [0.09, 0, -1.36]]}, {"site": "O3", "mean": -2.96, "tensor": [[-1.84, 0, 0.36], [0, -5.55, 0], [0.39, 0, -1.5]]}, {"site": "O4", "mean": -2.93, "tensor": [[-1.39, 0, -0.37], [0, -5.47, 0], [-0.19, 0, -1.93]]}, {"site": "O5", "mean": -3.09, "tensor": [[-2.42, 0, 0.25], [0, -5.53, 0], [0.1, 0, -1.31]]}, {"site": "O6", "mean": -2.4, "tensor": [[-1.24, 0, -1.04], [0, -0.99, 0], [-1.34, 0, -4.97]]}, {"site": "O7", "mean": -3.07, "tensor": [[-2.47, 0, 0.29], [0, -5.48, 0], [0.13, 0, -1.25]]}, {"site": "O8", "mean": -2.43, "tensor": [[-4.2, 0, 1.53], [0, -1.12, 0], [2.69, 0, -1.97]]}, {"site": "O9", "mean": -2.74, "tensor": [[-1.53, 0, -1.34], [0, -1.19, 0], [-1.76, 0, -5.52]]}, {"site": "O10", "mean": -2.76, "tensor": [[-1.93, 0, -0.07], [0, -4.55, 0], [0.04, 0, -1.8]]}, {"site": "O11", "mean": -2.88, "tensor": [[-5.81, 0, 1.97], [0, -1.05, 0], [1.65, 0, -1.78]]}, {"site": "O12", "mean": -2.97, "tensor": [[-1.42, 0, -1.35], [0, -1.3, 0], [-2.15, 0, -6.18]]}, {"site": "O13", "mean": -2.51, "tensor": [[-1.73, 0, -1.81], [0, -0.92, 0], [-1.4, 0, -4.89]]}, {"site": "O14", "mean": -2.95, "tensor": [[-5.84, 0, 2.04], [0, -1.01, 0], [1.96, 0, -2.01]]}, {"site": "O15", "mean": -2.71, "tensor": [[-2.19, 0, 0.85], [0, -1.53, 0], [1.13, 0, -4.41]]}, {"site": "O16", "mean": -3.04, "tensor": [[-2.23, 0, -2.19], [0, -1.22, 0], [-1.94, 0, -5.66]]}, {"site": "O17", "mean": -2.65, "tensor": [[-5.32, 0, 1.72], [0, -0.97, 0], [1.33, 0, -1.66]]}], "infrared_active_frequencies_cm-1": [-244, -133, -122, -61, 61, 63, 83, 87, 98, 104, 106, 115, 122, 134, 137, 149, 152, 170, 179, 183, 187, 192, 194, 205, 214, 227, 228, 236, 239, 246, 249, 257, 262, 265, 267, 270, 275, 284, 286, 289, 300, 311, 316, 319, 339, 348, 355, 379, 404, 422, 438, 445, 462, 468, 470, 476, 489, 498, 500, 548, 571, 613, 634, 641, 685, 746, 783, 818, 891, 987, 1001, 1008], "permittivity_that_each_adds": null, "other_optical_frequencies_cm-1": [-60, 56, 60, 74, 87, 89, 97, 115, 126, 130, 147, 155, 159, 167, 178, 184, 189, 205, 209, 220, 227, 236, 242, 243, 248, 256, 260, 263, 265, 267, 271, 275, 278, 286, 293, 293, 301, 305, 326, 336, 350, 354, 375, 395, 415, 441, 453, 459, 461, 478, 487, 496, 522, 549, 567, 622, 643, 650, 686, 771, 838, 904, 926, 996, 998, 1012], "highest_polar_longitudinal_frequency_cm-1": 1011}, "structure": {"cell": {"a": 22.475, "b": 3.811, "c": 15.458, "beta": 91.85}, "sites": [["Li", "2a", 0, 0, 0], ["Nb", "2d", 0, 0.5, 0.5], ["Nb", "4i", 0.2081, 0, 0.1255], ["Nb", "4i", 0.2754, 0, 0.363], ["Nb", "4i", 0.3448, 0, 0.5957], ["Nb", "4i", 0.3644, 0, 0.0314], ["Nb", "4i", 0.4137, 0, 0.8248], ["Nb", "4i", 0.4295, 0, 0.2714], ["O", "2c", 0, 0, 0.5], ["O", "4i", 0.0709, 0, 0.7467], ["O", "4i", 0.1093, 0, 0.1622], ["O", "4i", 0.152, 0, 0.9969], ["O", "4i", 0.1795, 0, 0.3998], ["O", "4i", 0.2326, 0, 0.2355], ["O", "4i", 0.2493, 0, 0.6375], ["O", "4i", 0.2779, 0, 0.0692], ["O", "4i", 0.3048, 0, 0.4738], ["O", "4i", 0.3188, 0, 0.8892], ["O", "4i", 0.3465, 0, 0.3055], ["O", "4i", 0.3717, 0, 0.7136], ["O", "4i", 0.4006, 0, 0.1341], ["O", "4i", 0.4179, 0, 0.5486], ["O", "4i", 0.4335, 0, 0.9564], ["O", "4i", 0.4652, 0, 0.3801], ["O", "4i", 0.4885, 0, 0.7907]], "relaxed_in": "r²SCAN", "starting_structure": "a calculated one from the Materials Project"}, "ground_state": {"method": "r²SCAN", "program": "dft", "energy_above_hull_meV_per_atom": 22, "magnetic_order": "none"}, "notes_on_the_results": {"notes": ["The static permittivity is too unsure to count as a result. A vibration at Γ is imaginary, at 244i cm⁻¹, so in r²SCAN the crystal would distort, unless zero-point motion or heat holds it. The ions' response holds only at a minimum. Moving the atoms along the vibration at 244i cm⁻¹ would lower the space group to C2. From the electrons and the real vibrations alone, the static permittivity would be 40.7 along b, and from 38.9 to 58.2 in the plane of a and c, with a mean of 45.9. That leaves out a polar vibration that came out imaginary or at zero, so a real crystal's value may be far higher for a field along that vibration's dipole.", "The lowest optical vibration's kinetic energy is 93% Li, and the highest one's 91% O.", "The structure's symmetry forbids piezoelectricity."], "on_the_method": {"known_error": "In our tests against measurements, in r²SCAN, electronic permittivities under 5, in transition metals' compounds, were typically 10% off (4 crystals)."}}, "run_times": {"this_property": ["r²SCAN DFPT Γ-point phonons, permittivity and Born charges with their ground state (47 atoms, 40 k-points, further k-points of its own for the field's response): 14 min on 16 vCPUs (Intel Xeon)."]}}